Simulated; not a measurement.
{"formula": "Cu2InAlSe2S2", "space_group": "C2", "property": "piezoelectric response", "method": {"name": "r²SCAN, from the Berry phases and stresses of strained cells, the Born charges and the vibrations at Γ, at 0 K", "program": "dft", "known_error": "In our tests of r²SCAN on three crystals like wurtzite, d₃₃ was 2 to 20% from the measured one, and a soft crystal's coefficients, or those whose electrons' and atoms' parts largely cancel, can be much further off."}, "notes": ["The coefficients are the independent ones of one domain, in Voigt's notation, with x along a and y in the plane of a and b. e is for a held strain, and d for a free crystal. Both change sign in the inverted crystal.", "The remaining notes are on the crystal's structure and ground state.", "r²SCAN puts Cu's and Ag's filled d levels too high, so such a compound's gap is typically 0.6 to 1.1 eV too narrow, and can close."], "caution": "Some of these results are doubtful; see the notes after them.", "structure": {"cell": {"a": 7.822, "b": 11.093, "c": 5.544, "beta": 134.79}, "sites": [["Cu", "2a", 0, 0, 0], ["Cu", "2b", 0, 0.7211, 0.5], ["In", "2a", 0, 0.4867, 0], ["Al", "2b", 0, 0.2293, 0.5], ["Se", "4c", 0.2315, 0.8518, 0.9993], ["S", "4c", 0.2331, 0.1162, 0.478]], "relaxed_in": "r²SCAN", "starting_structure": "a calculated one from the Open Quantum Materials Database"}, "values": {"largest_longitudinal_e_C_per_m2": 0.19, "largest_longitudinal_d_pC_per_N": 2.4, "largest_shear_d_pC_per_N": 4.8, "size_of_hydrostatic_d_pC_per_N": 0.0, "largest_longitudinal_g_mV_m_per_N": 26.2, "largest_thickness_coupling_k2_percent": 0.3, "largest_shear_thickness_coupling_k2_percent": 0.8, "largest_clamped_film_e31f_C_per_m2": 0.2, "largest_harvesting_figure_GPa": 0.43, "e_C_per_m2": {"e14": 0.01, "e16": -0.13, "e21": -0.2, "e22": 0.0, "e23": 0.19, "e25": 0.01, "e34": 0.15, "e36": -0.03}, "d_pC_per_N": {"d14": 0.1, "d16": -3.3, "d21": -2.4, "d22": 0.1, "d23": 2.3, "d25": 0.5, "d34": 3.8, "d36": -0.6}, "elastic_constants_GPa": {"C11": 120, "C12": 61.2, "C13": 37.8, "C22": 97.5, "C23": 61.3, "C33": 117, "C44": 39.0, "C55": 17.9, "C66": 40.4, "C15": 1.2, "C25": 0.0, "C35": -0.2, "C46": -0.8}}, "ground_state": {"method": "r²SCAN", "program": "dft", "energy_above_hull_meV_per_atom": 45, "magnetic_order": "none"}, "notes_on_the_results": {"notes": ["The longitudinal e is largest in size along (x, y, z) = (0.00, 0.58, 0.82), at +0.19 C/m². Of that, −0.68 comes from the electrons with the atoms held, and +0.87 from the atoms' shifts.", "A plate's most nearly longitudinal thickness vibration has a coupling k² of up to 0.3%, with the plate's normal along (x, y, z) = (0.00, 0.57, 0.82). Along it, the static permittivity with the cell held is 10.1, and the stiffness against stretching is 125 GPa. A shear thickness vibration's k² is up to 0.8%, with the normal along (x, y, z) = (0.50, 0.70, 0.51). Its motion is along (x, y, z) = (0.72, −0.02, −0.70), with an e of 0.17 C/m² in size and a stiffness at zero field of 40.5 GPa. The static permittivity along that normal is 10.3.", "In a film that its substrate holds in the plane, the transverse coefficient e₃₁,f, which is the charge on its faces for a stretch in the plane, is up to 0.20 C/m² in size, with the film's normal along b. With that normal, e₃₁,f is −0.20 C/m² for a stretch along (x, y, z) = (1.00, 0.00, −0.02), against +0.19 for one across that. Of the −0.20, +0.60 comes from the electrons with the atoms held, and −0.80 from the atoms' shifts. The harvesting figure e₃₁,f²/ε is up to 0.43 GPa, with the normal along b, where the film's relative permittivity is 10.5.", "In size, the largest longitudinal d is 2.4 pC/N, along (x, y, z) = (0.00, 0.58, 0.81). The largest voltage coefficient g of a plate with electrodes on its faces, which is d over the free crystal's permittivity, both along its normal, is 26.2 mV m/N, along (x, y, z) = (0.00, 0.57, 0.82). The largest shear coefficient of any cut is 4.8 pC/N in size, with the field along b, and the shear in the plane normal to the field. The hydrostatic coefficient, which is the polarisation that an equal pressure on all sides gives, is 0.0 pC/N in size. For a field along the polar axis, in whichever sense gives the larger result, the least of the three principal strain coefficients is −2.3 pC/N.", "The electrons' and the atoms' parts largely cancel, so e and the figures that follow from it are rough."]}, "run_times": {"this_property": ["r²SCAN DFPT Γ-point phonons, permittivity and Born charges with their ground state (8 atoms, 128 k-points, 432-point k-mesh for the density and further k-points of its own for the field's response): 2.0 min on 16 vCPUs (AMD EPYC).", "r²SCAN single point with Berry-phase polarisation, 9 runs (8 atoms, 8×8×8 k-mesh): 33 to 67 s each on 16 vCPUs (AMD EPYC), summing to 7.3 min.", "Together these used 2.5 vCPU-hours."]}}